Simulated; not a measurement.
{"formula": "Cs3Pm3PaS8", "space_group": "R-3m", "property": "effective masses", "method": {"name": "r²SCAN+rVV10 without spin–orbit coupling or phonons, as the bare bands' conductivity masses, averaged over each edge's carriers at 300 K", "program": "Our DFT code and BoltzTraP2 26.3.1", "known_error": "We have no test on magnets or on bands as narrow as its holes', whose masses depend strongly on the functional, and whose real carriers often hop as small polarons."}, "notes": ["A carrier's mass is the harmonic mean over directions.", "The distance to the next band is the least at one k-point, among the states within 0.1 eV of the edge.", "A density-of-states mass is that of one band with both spins which would hold as many carriers.", "Real 4f levels, which are left out, can lie within the gap, and then take the place of a band edge.", "The moments are held in their order, which a real crystal may have lost at 300 K. Another order, even of nearly the same energy, can halve or double a heavy mass.", "Values are capped at 50 mₑ. A heavier mass is only rough, and the interpolation's noise can make it far too light.", "In reality an actinide's 5f bands are much changed by spin–orbit coupling and by correlation, which are left out, so the figures for any edge that is made of them are only a rough guide.", "The remaining notes are on the crystal's structure and ground state.", "Few compounds of Pa have been made, so a missing competing phase is likelier than usual.", "Pm is calculated as trivalent, with its 4f electrons held in the core, so their moment and levels are left out. Its PAW file is pslibrary's, regenerated with an added f projector that was set by agreement with VASP.", "A partly filled 5f shell has several states in r²SCAN, and a calculation can end in one that is up to 0.1 eV per atom above the lowest, with another gap and another ranking of the magnetic orders.", "r²SCAN puts the filled 5f levels of protactinium too high and the empty ones too low, so the real gap may be much wider than r²SCAN's.", "The ground state's values with spin–orbit coupling are our DFT code's without it, plus the changes that VASP finds in r²SCAN, since our DFT code can't add it with our PAW files that hold 4f electrons in the core.", "r²SCAN+rVV10 can choose the wrong magnetic order, or give one to a crystal that really has none."], "caution": "Some of these results are doubtful; see the notes after them.", "structure": {"cell": {"a": 8.27, "c": 24.435}, "sites": [["Cs", "9d", 0.5, 0, 0.5], ["Pm", "9e", 0.5, 0, 0], ["Pa", "3a", 0, 0, 0], ["S", "6c", 0, 0, 0.2716], ["S", "18h", 0.162, 0.838, 0.0605]], "relaxed_in": "r²SCAN+rVV10", "starting_structure": "a calculated one from the Alexandria database"}, "values": {"electron_mass_mₑ": 0.65, "electron_masses_by_direction_mₑ": {"in the ab plane": 0.62, "along c": 0.74}, "electron_density_of_states_mass_mₑ": 0.41, "effective_density_of_conduction_states_at_300_K_per_cm3": 6.6e+18, "conduction_bottom_at": "Γ", "distance_to_the_next_conduction_band_of_its_spin_eV": 0.27, "distance_to_the_conduction_bottom_of_the_other_spin_eV": 0.07, "hole_mass_mₑ": "over 50", "hole_masses_by_direction_mₑ": {"in the ab plane": "over 50", "along c": "over 50"}, "hole_density_of_states_mass_mₑ": 8.3, "effective_density_of_valence_states_at_300_K_per_cm3": 6e+20, "valence_top_at": "Γ", "distance_to_the_next_valence_band_of_its_spin_eV": 2.17, "distance_to_the_valence_top_of_the_other_spin_eV": 2.23}, "ground_state": {"method": "r²SCAN+rVV10", "program": "our DFT code", "energy_above_hull_meV_per_atom": 8, "magnetic_order_without_4f_moments": "ferromagnetic", "kind_of_order_is_decided_in_this_method": false}, "notes_on_the_results": {"notes": ["Holes, whose edge lies at Γ: 51 mₑ in the ab plane and 74 along c, with a harmonic mean of 57. Their density-of-states mass, that of one band with both spins which would hold as many carriers as all their valleys do, is 8.26 mₑ. At the edge's own wavevector, the next band of its spin lies 2.27 eV lower. Among the states within 0.1 eV of the edge, that vertical distance falls to about 2.17 eV. The other spin's edge lies about 2.23 eV lower.", "The gap of these bands, 0.33 eV, is well under HSE06's, 1.64, so their edges may be other states than the real ones, or have other shapes.", "The remaining notes are on the crystal's structure and ground state.", "The ground state's moments on protactinium are the spins alone, without the orbital moments that spin–orbit coupling brings. The real moments on protactinium, and their order, may be quite different, or they may vanish.", "The magnetic order is undecided, since the lowest states are too close to rank with confidence. The spins lie 8.3 Å or more apart and hardly couple, so they would be paramagnetic at all but the lowest temperatures.", "The gap depends on the order: in r²SCAN+rVV10 and on the same k-points, another state, with opposed spins and no net moment, has a gap that is 0.06 eV wider.", "The ground state's band edges weren't searched for again with spin–orbit coupling, so its gap with that may be too wide."]}, "run_times": {"this_property": ["Our DFT code, r²SCAN+rVV10 single point with band energies, 5 runs (15 atoms, 108 k-points, spin-polarised): from 22 s (bands at 17 k-points) to 2.0 min (bands at 320 k-points) on 16 vCPUs (Intel Xeon), summing to 4.8 min.", "BoltzTraP2, band interpolation and Boltzmann transport (15 atoms, 7 bands, 125 irreducible k-points): 2 s on 4 vCPUs (Intel Xeon).", "Together these used 77 vCPU-minutes."]}}